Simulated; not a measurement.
{"formula": "BiFeO4", "space_group": "I4_1md", "property": "magnetic ground state among collinear orders", "method": {"name": "r²SCAN+U (U = 2.5 eV on Fe)", "program": "dft", "known_error": "On oxides and halides with a U in our tests, it told rightly whether a magnet has a net moment or is an antiferromagnet in 158 of 184, missed measured ordered moments by 0.3 μB on average, and gave an order to 10 of 11 that really have none."}, "notes": ["The moments are spins alone, and a site's is that within a sphere whose radius is about 0.4 of its atom's shortest bond.", "A label such as O2 counts that element's sites, in the structure's order.", "The values with spin–orbit coupling rest on a further run, with no atom moved and the spins started along c. All the others leave it out.", "The ground state's two gaps alone don't show whether spin–orbit coupling has inverted the bands.", "In our tests on oxides, the gap in r²SCAN with a U missed measured ones by 0.5 eV on average, and was about as often too wide as too narrow."], "caution": "Some of these results are doubtful; see the notes after them.", "values": {"magnetic_order": "antiferromagnetic", "kind_of_order_is_decided_in_this_method": true, "net_moment_μB_per_formula_unit": 0.0, "site_moments_μB": {"Fe": [3.99, -3.99], "O2": [0.05, -0.05]}, "with_spin_orbit": {"sizes_of_spin_moments_μB": {"Fe": 3.99}}, "without_it_on_the_same_k_points": {"sizes_of_spin_moments_μB": {"Fe": 3.99}}, "list_of_orders": [{"order": "the ground state's order (spins opposed in all of the Fe–Fe pairs at 3.74 Å and none at 5.75 Å)", "energy_meV_per_magnetic_atom": -99}, {"order": "spins opposed in 3/4 of the Fe–Fe pairs at 3.74 Å and half at 5.75 Å", "energy_meV_per_magnetic_atom": -84}, {"order": "spins opposed in half of the Fe–Fe pairs at 3.74 Å and half at 5.75 Å", "energy_meV_per_magnetic_atom": -65}, {"order": "spins opposed in half of the Fe–Fe pairs at 3.74 Å and all at 5.75 Å", "energy_meV_per_magnetic_atom": -59}, {"order": "parallel spins", "energy_meV_per_magnetic_atom": 0}]}, "structure": {"cell": {"a": 6.758, "c": 6.381}, "sites": [["Bi", "4a", 0, 0, 0], ["Fe", "4a", 0, 0, 0.4835], ["O", "8b", 0, 0.3015, 0.5004], ["O", "8b", 0, 0.3111, 0.9858]], "relaxed_in": "r²SCAN+U (U = 2.5 eV on Fe)", "starting_structure": "a calculated one from the Open Quantum Materials Database"}, "ground_state": {"method": "r²SCAN+U", "program": "dft", "energy_above_hull_meV_per_atom": 43}, "notes_on_the_results": {"notes": ["By their coarse meshes of k-points, the list's energies can be several meV off.", "Spins are opposed in all of the Fe–Fe pairs at 3.74 Å. The spins form alternating (110) layers, 2.4 Å apart.", "This is the lowest state found from seven collinear starts. The list's distances and energies, per Fe, are from rougher runs with fewer k-points, on the structure relaxed from parallel spins. With the two compared states relaxed and with the full k-points, this state lies 104 meV per Fe below parallel spins. The list leaves out further states, from −40 up.", "The electrons with a U may settle in several states, and this is the lowest that a search found in this cell."]}}